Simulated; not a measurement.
{"series": "The ions of Hf(NMe2)X3, in the gas", "what_changes": "the ligand X", "about": "These values are gathered from the members' own records, and the series may have further members that aren't given here. A pair of members is compared in the methods that have both. The methods disagree on it if two put it in opposite orders, each by more than any stated margin, and it's otherwise too close to tell if one is within that margin. Signs are counted likewise. A percentage is null where the mean size is within the margin. Agreement between methods doesn't show that they're right.", "quantities": [{"quantity": "the vertical ionisation energy, in eV", "methods_and_checks": ["Single points in PySCF, in a triple-zeta basis with diffuse functions (quadruple zeta for CCSD(T)), on ωB97X-D3(BJ) structures, with a shared spin–orbit shift and, unless the value is vertical, zero-point energy. A member may never have been made. The check that follows covers only the members that are marked as within it. On 24 measured vertical ionisation energies of transition metals' compounds (d⁰ and d¹⁰ halides and oxides, metallocenes and two carbonyls), ωB97M-V is off by a mean of 0.22 eV (2.3%), which passes the limit of 5% that was set beforehand, as do its trends."], "members": [{"member": "HfF3(NMe2) (X = F)", "ωB97M-V": 9.09, "PBE0-D3(BJ)": 8.97, "r²SCAN-D4": 8.84, "B2GP-PLYP-D3(BJ)": 9.13, "CCSD(T)": 9.22}, {"member": "HfCl3(NMe2) (X = Cl)", "ωB97M-V": 9.14, "PBE0-D3(BJ)": 8.97, "r²SCAN-D4": 8.84, "B2GP-PLYP-D3(BJ)": 9.17, "CCSD(T)": 9.28}, {"member": "Hf(NH2)3(NMe2) (X = NH2, amido)", "ωB97M-V": 8.01, "PBE0-D3(BJ)": 7.79, "r²SCAN-D4": 7.58, "B2GP-PLYP-D3(BJ)": 8.03, "CCSD(T)": 8.13}, {"member": "Hf(NMe2)(OH)3 (X = OH, hydroxo)", "ωB97M-V": 7.99, "PBE0-D3(BJ)": 7.85, "r²SCAN-D4": 7.73, "B2GP-PLYP-D3(BJ)": 8.01, "CCSD(T)": 8.11}], "agreement": {"margin": 0.05, "all methods": {"on_each_member's_sign": {"agree": 4, "disagree": 0}, "on_each_pair's_order": {"agree": 4, "disagree": 0, "too_close_to_tell": 2}}, "PBE0-D3(BJ) against ωB97M-V": {"on_each_member's_sign": {"agree": 4, "disagree": 0}, "on_each_pair's_order": {"agree": 4, "disagree": 0, "too_close_to_tell": 2}, "mean_difference": -0.162, "mean_absolute_difference_as_percent_of_the_mean_size": 1.9, "mean_absolute_difference_in_changes_between_members_as_percent_of_their_mean_size": 7.3}, "r²SCAN-D4 against ωB97M-V": {"on_each_member's_sign": {"agree": 4, "disagree": 0}, "on_each_pair's_order": {"agree": 4, "disagree": 0, "too_close_to_tell": 2}, "mean_difference": -0.31, "mean_absolute_difference_as_percent_of_the_mean_size": 3.6, "mean_absolute_difference_in_changes_between_members_as_percent_of_their_mean_size": 12.8}, "B2GP-PLYP-D3(BJ) against ωB97M-V": {"on_each_member's_sign": {"agree": 4, "disagree": 0}, "on_each_pair's_order": {"agree": 4, "disagree": 0, "too_close_to_tell": 2}, "mean_difference": 0.0275, "mean_absolute_difference_as_percent_of_the_mean_size": 0.3, "mean_absolute_difference_in_changes_between_members_as_percent_of_their_mean_size": 1.5}, "CCSD(T) against ωB97M-V": {"on_each_member's_sign": {"agree": 4, "disagree": 0}, "on_each_pair's_order": {"agree": 4, "disagree": 0, "too_close_to_tell": 2}, "mean_difference": 0.127, "mean_absolute_difference_as_percent_of_the_mean_size": 1.5, "mean_absolute_difference_in_changes_between_members_as_percent_of_their_mean_size": 1.5}}}, {"quantity": "the adiabatic ionisation energy, in eV", "methods_and_checks": ["Single points in PySCF, in a triple-zeta basis with diffuse functions (quadruple zeta for CCSD(T)), on ωB97X-D3(BJ) structures, with a shared spin–orbit shift and, unless the value is vertical, zero-point energy. A member may never have been made. Each ion has the lowest form that any start reached. Other isomers weren't searched for, and may lie lower. The check that follows covers only the members that are marked as within it. On 23 measured adiabatic ionisation energies of transition metals' compounds (small oxides, carbonyls, Cp compounds and three monofluorides), ωB97M-V is off by a mean of 0.22 eV (2.9%), which passes the limit of 5% that was set beforehand, as do its trends."], "members": [{"member": "HfF3(NMe2) (X = F)", "note": "HfF3(NMe2)⁺ keeps 1 imaginary mode, of up to 66i cm⁻¹, which pushing the atoms that way didn't remove.", "ωB97M-V": 8.53, "PBE0-D3(BJ)": 8.42, "r²SCAN-D4": 8.34, "B2GP-PLYP-D3(BJ)": 8.57, "CCSD(T)": 8.63}, {"member": "HfCl3(NMe2) (X = Cl)", "ωB97M-V": 8.55, "PBE0-D3(BJ)": 8.41, "r²SCAN-D4": 8.34, "B2GP-PLYP-D3(BJ)": 8.58, "CCSD(T)": 8.66}, {"member": "Hf(NH2)3(NMe2) (X = NH2, amido)", "ωB97M-V": 7.21, "PBE0-D3(BJ)": 7.02, "r²SCAN-D4": 6.93, "B2GP-PLYP-D3(BJ)": 7.21, "CCSD(T)": 7.31}, {"member": "Hf(NMe2)(OH)3 (X = OH, hydroxo)", "ωB97M-V": 7.42, "PBE0-D3(BJ)": 7.3, "r²SCAN-D4": 7.22, "B2GP-PLYP-D3(BJ)": 7.44, "CCSD(T)": 7.51}], "agreement": {"margin": 0.05, "all methods": {"on_each_member's_sign": {"agree": 4, "disagree": 0}, "on_each_pair's_order": {"agree": 5, "disagree": 0, "too_close_to_tell": 1}}, "PBE0-D3(BJ) against ωB97M-V": {"on_each_member's_sign": {"agree": 4, "disagree": 0}, "on_each_pair's_order": {"agree": 5, "disagree": 0, "too_close_to_tell": 1}, "mean_difference": -0.14, "mean_absolute_difference_as_percent_of_the_mean_size": 1.8, "mean_absolute_difference_in_changes_between_members_as_percent_of_their_mean_size": 5.1}, "r²SCAN-D4 against ωB97M-V": {"on_each_member's_sign": {"agree": 4, "disagree": 0}, "on_each_pair's_order": {"agree": 5, "disagree": 0, "too_close_to_tell": 1}, "mean_difference": -0.22, "mean_absolute_difference_as_percent_of_the_mean_size": 2.8, "mean_absolute_difference_in_changes_between_members_as_percent_of_their_mean_size": 5.5}, "B2GP-PLYP-D3(BJ) against ωB97M-V": {"on_each_member's_sign": {"agree": 4, "disagree": 0}, "on_each_pair's_order": {"agree": 5, "disagree": 0, "too_close_to_tell": 1}, "mean_difference": 0.0225, "mean_absolute_difference_as_percent_of_the_mean_size": 0.3, "mean_absolute_difference_in_changes_between_members_as_percent_of_their_mean_size": 2.5}, "CCSD(T) against ωB97M-V": {"on_each_member's_sign": {"agree": 4, "disagree": 0}, "on_each_pair's_order": {"agree": 5, "disagree": 0, "too_close_to_tell": 1}, "mean_difference": 0.1, "mean_absolute_difference_as_percent_of_the_mean_size": 1.3, "mean_absolute_difference_in_changes_between_members_as_percent_of_their_mean_size": 1.2}}}, {"quantity": "the adiabatic electron affinity, in eV", "methods_and_checks": ["Single points in PySCF, in a triple-zeta basis with diffuse functions (quadruple zeta for CCSD(T)), on ωB97X-D3(BJ) structures, with a shared spin–orbit shift and, unless the value is vertical, zero-point energy. A member may never have been made. Each ion has the lowest form that any start reached. Other isomers weren't searched for, and may lie lower. The check that follows covers only the members that are marked as within it. On 36 measured adiabatic electron affinities of transition metals' compounds (mostly oxides and carbonyls, with only two halides), ωB97M-V is off by a mean of 0.20 eV (9.8%), which passes the limit of 12% that was set beforehand, as do its trends."], "members": [{"member": "HfF3(NMe2) (X = F)", "ωB97M-V": 0.06, "PBE0-D3(BJ)": 0.07, "r²SCAN-D4": 0.1, "B2GP-PLYP-D3(BJ)": 0.06, "CCSD(T)": 0.14}, {"member": "HfCl3(NMe2) (X = Cl)", "ωB97M-V": 0.6, "PBE0-D3(BJ)": 0.6, "r²SCAN-D4": 0.62, "B2GP-PLYP-D3(BJ)": 0.5, "CCSD(T)": 0.57}, {"member": "Hf(NH2)3(NMe2) (X = NH2, amido)", "note": "No form of Hf(NH2)3(NMe2)⁻ was found that holds its electron and lies less than 1 eV above Hf(NH2)3(NMe2), in ωB97X-D3(BJ) and without zero-point energy."}, {"member": "Hf(NMe2)(OH)3 (X = OH, hydroxo)", "note": "No form of Hf(NMe2)(OH)3⁻ was found that holds its electron and lies less than 1 eV above Hf(NMe2)(OH)3, in ωB97X-D3(BJ) and without zero-point energy."}], "agreement": {"margin": 0.05, "all methods": {"on_each_member's_sign": {"agree": 2, "disagree": 0}, "on_each_pair's_order": {"agree": 1, "disagree": 0}}, "PBE0-D3(BJ) against ωB97M-V": {"on_each_member's_sign": {"agree": 2, "disagree": 0}, "on_each_pair's_order": {"agree": 1, "disagree": 0}, "mean_difference": 0.005, "mean_absolute_difference_as_percent_of_the_mean_size": 1.5, "mean_absolute_difference_in_changes_between_members_as_percent_of_their_mean_size": 1.9}, "r²SCAN-D4 against ωB97M-V": {"on_each_member's_sign": {"agree": 2, "disagree": 0}, "on_each_pair's_order": {"agree": 1, "disagree": 0}, "mean_difference": 0.03, "mean_absolute_difference_as_percent_of_the_mean_size": 9.1, "mean_absolute_difference_in_changes_between_members_as_percent_of_their_mean_size": 3.7}, "B2GP-PLYP-D3(BJ) against ωB97M-V": {"on_each_member's_sign": {"agree": 2, "disagree": 0}, "on_each_pair's_order": {"agree": 1, "disagree": 0}, "mean_difference": -0.05, "mean_absolute_difference_as_percent_of_the_mean_size": 15.2, "mean_absolute_difference_in_changes_between_members_as_percent_of_their_mean_size": 18.5}, "CCSD(T) against ωB97M-V": {"on_each_member's_sign": {"agree": 2, "disagree": 0}, "on_each_pair's_order": {"agree": 1, "disagree": 0}, "mean_difference": 0.025, "mean_absolute_difference_as_percent_of_the_mean_size": 16.7, "mean_absolute_difference_in_changes_between_members_as_percent_of_their_mean_size": 20.4}}}, {"quantity": "the peak of the total cross section for ionisation by electrons, in Å²", "methods_and_checks": ["The binary-encounter-Bethe (BEB) model, on PySCF's Hartree–Fock orbitals with its threshold moved to DFT's ionisation energy, or on G₀W₀'s levels from ωB97X-D3(BJ). Both have core potentials beyond Ne. On 1 measured peak cross section of a transition metal's compound, BEB on Hartree–Fock's levels is off by 0.30 Å² (2.0%), but that is too few to judge."], "members": [{"member": "HfF3(NMe2) (X = F)", "BEB on Hartree–Fock's levels": 13.1, "BEB on G₀W₀'s levels": 15.2}, {"member": "HfCl3(NMe2) (X = Cl)", "BEB on Hartree–Fock's levels": 19.8, "BEB on G₀W₀'s levels": 22.5}, {"member": "Hf(NH2)3(NMe2) (X = NH2, amido)", "BEB on Hartree–Fock's levels": 19.9, "BEB on G₀W₀'s levels": 22.8}, {"member": "Hf(NMe2)(OH)3 (X = OH, hydroxo)", "BEB on Hartree–Fock's levels": 17.0, "BEB on G₀W₀'s levels": 19.7}], "agreement": {"BEB on G₀W₀'s levels against BEB on Hartree–Fock's levels": {"on_each_member's_sign": {"agree": 4, "disagree": 0}, "on_each_pair's_order": {"agree": 6, "disagree": 0}, "mean_difference": 2.6, "mean_absolute_difference_as_percent_of_the_mean_size": 14.9, "mean_absolute_difference_in_changes_between_members_as_percent_of_their_mean_size": 10.3}}}, {"quantity": "the mean static electronic polarisability, in Å³", "methods_and_checks": ["ωB97M-V without its VV10 term, in PySCF, with all electrons in x2c-TZVPPall and diffuse functions. The polarisability is the electronic part alone, from the dipole in small static fields. The check that follows covers only the members that are marked as within it. On 16 measured polarisabilities (of hydrides, halides, three metallocenes and OsO4), ωB97M-V is off by a mean of 0.31 Å³ (3.6%), which passes the limit of 6% that was set beforehand, as do its trends."], "members": [{"member": "HfF3(NMe2) (X = F)", "ωB97M-V": 10.5}, {"member": "HfCl3(NMe2) (X = Cl)", "ωB97M-V": 17.2}, {"member": "Hf(NH2)3(NMe2) (X = NH2, amido)", "ωB97M-V": 15.8}, {"member": "Hf(NMe2)(OH)3 (X = OH, hydroxo)", "ωB97M-V": 13.0}]}]}